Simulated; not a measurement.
{"series": "recombinative desorption, as the site changes (reaction: Cl* + H* → HCl(g); crystal: Si; face: (001)-2×1; cover of the other sites: none; a guest atom: with one Sb atom in the nearest like top site that isn't bonded to the site)", "what_changes": "the site", "about": "These values are gathered from the members' own records, and the series may have further members that aren't given here. A pair of members is compared in the methods that have both. The methods disagree on it if two put it in opposite orders, each by more than any stated margin, and it's otherwise too close to tell if one is within that margin. Signs are counted likewise. A percentage is null where the mean size is within the margin. Agreement between methods doesn't show that they're right.", "quantities": [{"quantity": "the reaction energy, in eV", "methods_and_checks": ["Plane-wave PAW DFT on slabs in the DFT code, with no zero-point terms. A learned potential proposed the structures, r²SCAN+rVV10 converged them, and any other method is a single point on those. This sort of step missed our check against measurements. Against 6 measured barriers to the desorption of H₂ from Si, Ge and diamond, and of HCl and HBr from Ge, with zero-point terms added and the lowest of our mechanisms for each, r²SCAN+rVV10 was off by 0.33 eV on average (15% of their mean size), and too high in 4. On the same structures the error was 0.34 eV (15%) in HSE06-D3(BJ), 0.43 eV (19%) in rev-vdW-DF2, 0.49 eV (21%) in RPBE. Of 8 differences over 0.3 eV between those cases, r²SCAN+rVV10 had the right sign in 8, and was off by 0.63 eV (39%) on average. Most of the references rest on desorption peaks with an assumed prefactor, and are uncertain by about 15%. The largest misses, on diamond, are each for one mechanism. RPBE has no dispersion term, so can put a state that dispersion binds, as it does a large adsorbed molecule, far too high. The methods' agreement is therefore also counted without it."], "members": [{"member": "at neighbouring atoms of two dimers in one row (Si–Cl and Si–H)", "r²SCAN+rVV10": 2.87, "HSE06-D3(BJ)": 2.77, "rev-vdW-DF2": 2.44, "RPBE": 2.1}, {"member": "at the two atoms of one dimer (Si–Cl and Si–H)", "note": "Its own record lists a doubt.", "r²SCAN+rVV10": 2.98, "HSE06-D3(BJ)": 2.92, "rev-vdW-DF2": 2.71, "RPBE": 2.37}], "agreement": {"margin": 0.03, "all methods but RPBE": {"on_each_member's_sign": {"agree": 2, "disagree": 0}, "on_each_pair's_order": {"agree": 1, "disagree": 0}}, "all methods": {"on_each_member's_sign": {"agree": 2, "disagree": 0}, "on_each_pair's_order": {"agree": 1, "disagree": 0}}, "HSE06-D3(BJ) against r²SCAN+rVV10": {"on_each_member's_sign": {"agree": 2, "disagree": 0}, "on_each_pair's_order": {"agree": 1, "disagree": 0}, "mean_difference": -0.08, "mean_absolute_difference_as_percent_of_the_mean_size": 2.7, "mean_absolute_difference_in_changes_between_members_as_percent_of_their_mean_size": 36.4}, "rev-vdW-DF2 against r²SCAN+rVV10": {"on_each_member's_sign": {"agree": 2, "disagree": 0}, "on_each_pair's_order": {"agree": 1, "disagree": 0}, "mean_difference": -0.35, "mean_absolute_difference_as_percent_of_the_mean_size": 12.0, "mean_absolute_difference_in_changes_between_members_as_percent_of_their_mean_size": 145.5}, "RPBE against r²SCAN+rVV10": {"on_each_member's_sign": {"agree": 2, "disagree": 0}, "on_each_pair's_order": {"agree": 1, "disagree": 0}, "mean_difference": -0.69, "mean_absolute_difference_as_percent_of_the_mean_size": 23.6, "mean_absolute_difference_in_changes_between_members_as_percent_of_their_mean_size": 145.5}}}]}